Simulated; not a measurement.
{"formula": "Sr3MoO6", "space_group": "R-3", "property": "surface energy and band edges", "of": {"face": "(1 1 -2 0)", "terminations": ["SrO (out of SrO2), with SrO2 at 0.58 Å, 2 O at 0.94 Å, 2 Mo at 1.54 Å, 2 O at 2.14 Å, SrO2 at 2.50 Å, SrO2 at 3.10 Å and 2 Sr at 3.99 Å beneath it as cut", "O (out of SrO2), with 2 Sr at 0.85 Å beneath it as cut"]}, "method": {"name": "r²SCAN on a slab, with HSE06 for the band edges that are marked so", "program": "dft", "known_error": "In our tests on ten faces, ionisation energies were on average 0.4 eV off in HSE06 and 0.8 in r²SCAN, and up to 1.1 and 1.7 too low (MgO), and seven faces' affinities 0.3 and 0.4 eV off on average, and up to 0.9 and 1.2; the surface energy is untested."}, "notes": ["The band edges are the crystal's own, and leave out the face's states in the gap, which either side may hold.", "The cut shares one plane's atoms unevenly between the two sides, and a face that ends in a whole plane can have very different values.", "The cut breaks 13.9 Sr–O (2.48 to 2.58 Å) and 1.5 Mo–O (1.94 Å) bonds per nm², for the two new faces together.", "The slab's two sides differ, so its energy and stress are their means, and any pair of numbers is in the order of the terminations.", "The slab is bare and stoichiometric. A learned potential (PET-OMat) chose its cut and starting positions, from which r²SCAN relaxed it, with its middle held. A reconstruction may have been missed.", "The remaining notes are on the crystal's structure and ground state.", "The gap in r²SCAN is typically 20 to 30% too narrow, by our tests."], "values": {"mean_surface_energy_J_per_m2": 0.8, "ionisation_energy_eV": [5.03, 4.41], "electron_affinity_eV": [2.12, 1.5], "ionisation_energy_hse06_eV": [5.75, 5.11], "electron_affinity_hse06_eV": [1.83, 1.18], "filled_surface_states_above_valence_top_eV": 0.39, "mean_tensile_surface_stress_averaged_over_directions_N_per_m": 0.4, "outer_atoms_move_out_from_slab_middle_A": [{"O": 0.04, "Sr": -0.09}, {"O": -0.34}]}, "structure": {"cell": {"a": 9.817, "c": 11.451}, "sites": [["Sr", "18f", 0.0411, 0.2698, 0.2052], ["Mo", "3a", 0, 0, 0], ["Mo", "3b", 0, 0, 0.5], ["O", "18f", 0.0259, 0.1709, 0.9014], ["O", "18f", 0.0255, 0.1763, 0.4069]], "relaxed_in": "r²SCAN", "starting_structure": "a calculated one from the Alexandria database", "slab": {"atoms": 100, "thickness_A": 24.5, "surface_cell": {"a": 6.83, "b": 9.51, "gamma": 92.6}}}, "ground_state": {"method": "r²SCAN", "program": "dft", "energy_above_hull_meV_per_atom": 27, "magnetic_order": "none"}, "notes_on_the_results": {"notes": ["The remaining notes are on the crystal's structure and ground state.", "The crystal lies 27 meV per atom above another structure of this formula, one built by analogy with a form of Sr₃WO₆, in space group P1."]}, "run_times": {"this_property": ["The learned potential PET-OMat, first guess at the structure, which DFT may not use (20 atoms): 10 s on 4 vCPUs (AMD EPYC).", "The learned potential PET-OMat, screening and relaxations of candidate slabs, 4 runs (at most 128 atoms): from 2.2 min (1 face) to 10 min (14 faces) on 16 vCPUs (AMD EPYC), summing to 19 min.", "r²SCAN relaxation in a fixed cell, 6 runs (cell with vacuum): from 46 s (60 atoms, 6 k-points, 7 steps) to 2.4 min (160 atoms, 3 k-points, 8 steps) on 16 vCPUs, summing to 7.9 min.", "r²SCAN single point, 17 runs: from 14 s (40 atoms, 24 k-points) to 17 min (120 atoms, 32 k-points, cell with vacuum) on 16 vCPUs, summing to 40 min.", "r²SCAN single point, 4 runs (20 atoms): from 12 s (36 k-points) to 48 s (54 k-points) on 4 vCPUs (Intel Xeon), summing to 86 s.", "r²SCAN single point with band energies, 3 runs (cell with vacuum): from 3.1 min (100 atoms, 9 k-points, bands at 17 k-points) to 3.6 min (160 atoms, 3 k-points, bands at 11 k-points) on 16 vCPUs (Intel Xeon), summing to 10 min.", "r²SCAN single point with band energies, 2 runs (20 atoms, bands at 1 k-point): 8 s (3×3×3 k-mesh) and 25 s (32 k-points) on 4 vCPUs (Intel Xeon).", "HSE06 single point with band energies (20 atoms, 32 k-points, bands at 1 k-point): 23 s on 16 vCPUs (AMD EPYC).", "HSE06 single point, 3 runs (cell with vacuum): from 1.8 min (60 atoms, 4 k-points) to 5.0 min (100 atoms, 2 k-points) on 16 vCPUs (Intel Xeon), summing to 8.6 min.", "Together these used 23 vCPU-hours.", "These runs were for 5 cuts of its faces together."]}}